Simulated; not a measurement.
{"material": "amorphous Ge₃₄Sb₂₈Te₃₈", "family": "infrared chalcogenide glasses", "design": {"base": "Ge", "second": "Sb", "second_percent": 28, "third": "Te", "third_percent": 38, "fourth": null, "fourth_percent": 0}, "nominal_atomic_percent": {"Ge": 34.0, "Sb": 28.0, "Te": 38.0}, "method": "One cell of this glass, which learned potentials quenched from the melt and DFT then relaxed. One cell's values scatter about the glass's. The melts were cooled under a load, which was chosen to bring six trial glasses near their measured densities. So fast a quench leaves more disorder than a real glass has, and the composition may really crystallise or unmix. VASP then calculated the cells in r²SCAN+rVV10 at one k-point, without spin. A cell counts as relaxed if no force is over 0.15 eV/Å. A learned potential proposes how the ions follow a strain or a field, and directions in which it slides are pinned. That can leave one cell's modulus a fifth too high. The moduli are Voigt's averages, an upper bound. Neighbours are counted within 0.4 Å of the sum of their covalent radii but not across four-membered rings, and their means are over the atoms. The mean bond length averages each kind of bond's median. The formation energy is from the elements' crystals and molecules, whose runs had their own cutoff and k-meshes, with no correction. The electrons' responses are plain r²SCAN's. The spectrum is of independent electrons on a finer mesh, with the empty bands raised by HSE06's shift. Tauc's line is fitted where α is 100,000 to 400,000 per cm. The index is at 1550 nm, from that spectrum alone. The index leaves out the defects' absorption, below the Tauc gap or under 0.25 eV in r²SCAN. A nearly gapless cell's index can be a fifth from the others'.", "check_against_measurements": {"summary": "Against measurements on chalcogenide films and glasses, this method's mean error, and its root-mean-square error in a change, were: density 3% low and 4% (32 cases, and 1 with no value); Young's modulus 14% low and 20% (32 cases); index 7% high and 11% (18 cases); dielectric constant κ 4% high and 24% (8 cases, and 2 with no value); Tauc gap 22% low and 29% (27 cases). Over amorphous materials of all sorts, they were 1% high and 2% for 50 bond lengths, and 1% high and 13% for 53 coordination numbers. Between like materials the Tauc gap did no better than predicting no change. There were too few cases to judge dielectric constant κ. No formation energy or thermal conductivity was compared.", "properties": {"density": {"bar": "met", "least_change_taken_as_resolved": "10%"}, "Young's modulus": {"bar": "missed, with an error in a change of 20%, against a bar of 13% and 44% for predicting no change", "least_change_taken_as_resolved": "22%"}, "refractive index": {"bar": "missed, with an error in a change of 11%, against a bar of 3.5% and 22% for predicting no change", "least_change_taken_as_resolved": "13%"}, "mean bond length": {"bar": "missed, with an error in a change of 2.7% among films, against a bar of 2% and 22% for predicting no change", "least_change_taken_as_resolved": "4%"}, "mean coordination number": {"bar": "missed, with an error in a change of 13% (15% among films), against a bar of 10% and 69% for predicting no change", "least_change_taken_as_resolved": "17%"}}, "failed": {"Tauc gap, between like materials": "an error in a change of 29%, against a bar of 9% and 24% for predicting no change"}}, "atoms_in_the_cell": {"Ge": 34, "Sb": 28, "Te": 38}, "density_g_per_cm3": 5.743, "youngs_modulus_gpa": 29.474, "mean_coordination": 3.02, "mean_bond_length_angstrom": 2.751, "formation_energy_ev_per_atom": 0.094, "bulk_modulus_gpa": 21.795, "shear_modulus_gpa": 11.562, "failures": [], "structure_from_the_learned_potential": {"cubic_cell_side_angstrom": 14.473, "positions_angstrom": {"Ge": [[3.43, 11.377, 4.19], [3.146, 8.957, 4.393], [12.249, 10.611, 3.358], [4.769, 2.395, 6.986], [1.586, 2.838, 8.848], [14.024, 12.697, 6.449], [7.358, 12.694, 13.745], [1.65, 3.87, 6.495], [10.158, 13.858, 3.162], [3.304, 7.687, 2.242], [1.464, 11.054, 0.789], [4.922, 8.611, 7.975], [14.083, 1.933, 0.242], [1.044, 11.732, 4.747], [5.887, 0.097, 4.342], [3.629, 11.657, 1.792], [6.405, 6.871, 11.344], [13.423, 8.611, 2.39], [8.089, 7.064, 13.263], [1.171, 8.705, 1.317], [10.209, 10.233, 11.849], [10.34, 10.573, 1.707], [0.657, 13.57, 10.104], [7.019, 9.932, 3.501], [1.683, 6.968, 9.271], [10.221, 11.206, 9.526], [6.123, 10.454, 10.457], [1.349, 4.757, 10.486], [9.944, 6.085, 5.954], [3.124, 13.48, 9.966], [7.076, 3.894, 12.829], [10.67, 7.959, 4.45], [11.354, 2.858, 3.188], [11.917, 11.639, 5.668]], "Sb": [[10.908, 6.539, 8.431], [12.952, 0.781, 2.475], [7.21, 14.235, 10.54], [11.296, 9.743, 7.482], [14.18, 13.332, 12.554], [14.176, 12.333, 2.416], [9.526, 4.836, 12.379], [3.796, 3.326, 1.708], [7.58, 4.968, 6.466], [14.069, 11.493, 8.849], [12.475, 4.152, 8.643], [0.163, 4.546, 0.077], [9.43, 2.231, 0.369], [0.311, 7.519, 13.541], [11.12, 14.319, 0.312], [13.163, 6.375, 3.728], [3.384, 5.575, 5.373], [0.838, 9.193, 5.77], [2.472, 0.96, 2.69], [13.922, 1.286, 9.187], [1.545, 5.075, 2.642], [8.779, 4.957, 9.553], [3.458, 6.545, 13.804], [2.147, 9.927, 8.281], [11.845, 10.821, 13.973], [5.191, 3.547, 4.208], [12.047, 7.958, 0.13], [9.028, 2.395, 6.465]], "Te": [[5.589, 4.388, 10.751], [3.776, 1.543, 9.544], [1.734, 11.201, 12.64], [11.543, 3.922, 5.598], [5.188, 9.593, 1.285], [11.299, 7.845, 11.393], [5.488, 8.134, 5.332], [13.346, 4.73, 11.335], [7.432, 8.026, 9.218], [13.902, 9.423, 11.504], [4.016, 6.052, 8.185], [8.861, 9.261, 6.103], [8.245, 12.174, 1.925], [11.776, 4.976, 1.614], [9.403, 13.5, 12.235], [4.954, 12.946, 11.907], [6.733, 0.623, 7.068], [12.339, 1.52, 12.764], [5.835, 11.924, 5.049], [7.359, 5.18, 3.601], [8.832, 1.768, 3.161], [11.632, 13.34, 9.521], [4.102, 8.163, 11.596], [6.202, 5.603, 0.206], [9.858, 13.249, 5.698], [4.766, 13.96, 1.476], [3.393, 0.538, 5.409], [6.845, 1.517, 13.904], [2.575, 3.998, 12.788], [13.561, 0.776, 6.439], [3.778, 12.226, 7.827], [7.691, 10.129, 12.734], [9.858, 2.297, 9.203], [0.447, 2.93, 4.27], [9.33, 8.145, 2.045], [7.759, 11.95, 8.814], [1.626, 0.493, 13.838], [0.068, 5.863, 7.291]]}}, "structure_relaxed_by_dft": {"cubic_cell_side_angstrom": 14.583, "positions_angstrom": {"Ge": [[3.42, 11.4, 4.226], [3.126, 8.98, 4.458], [12.409, 10.824, 3.264], [4.784, 2.356, 6.984], [1.48, 2.748, 8.961], [14.064, 12.779, 6.535], [7.338, 12.578, 13.79], [1.73, 3.884, 6.644], [10.245, 14.156, 3.153], [3.34, 7.741, 2.258], [1.461, 11.025, 0.847], [4.844, 8.627, 8.158], [14.466, 1.815, 0.412], [1.009, 11.846, 4.814], [5.914, 14.535, 4.263], [3.609, 11.727, 1.824], [6.445, 6.919, 11.385], [13.454, 8.653, 2.468], [8.245, 7.035, 13.312], [1.112, 8.673, 1.431], [10.314, 10.442, 11.835], [10.437, 10.768, 1.683], [0.621, 13.547, 10.175], [7.115, 10.012, 3.273], [1.649, 6.922, 9.421], [10.392, 11.324, 9.394], [6.181, 10.483, 10.477], [1.348, 4.686, 10.592], [10.104, 6.1, 6.014], [3.116, 13.536, 9.928], [7.113, 3.958, 12.988], [10.898, 8.066, 4.579], [11.386, 2.887, 3.318], [11.971, 11.785, 5.568]], "Sb": [[11.11, 6.629, 8.529], [12.877, 0.722, 2.755], [7.343, 14.313, 10.513], [11.251, 9.759, 7.2], [14.521, 13.419, 12.751], [14.383, 12.497, 2.397], [9.66, 4.694, 12.491], [3.925, 3.437, 1.771], [7.709, 5.011, 6.572], [14.033, 11.514, 8.931], [12.617, 4.196, 8.829], [0.29, 4.579, 0.216], [9.51, 2.272, 0.306], [0.341, 7.443, 13.717], [11.226, 14.494, 0.358], [13.221, 6.4, 3.821], [3.388, 5.759, 5.518], [0.772, 9.277, 5.74], [2.465, 1.107, 2.722], [13.927, 1.172, 9.318], [1.689, 5.172, 2.696], [8.933, 5.132, 9.711], [3.3, 6.712, 13.878], [1.933, 9.996, 8.335], [11.942, 10.886, 14.02], [5.222, 3.735, 4.321], [12.06, 8.044, 0.204], [9.083, 2.364, 6.57]], "Te": [[5.695, 4.395, 10.838], [3.739, 1.505, 9.499], [1.869, 11.237, 12.835], [11.653, 3.91, 5.727], [5.201, 9.725, 1.213], [11.472, 8.023, 11.444], [5.438, 8.184, 5.529], [13.453, 4.893, 11.457], [7.379, 8.074, 9.191], [13.97, 9.479, 11.62], [4.002, 6.011, 8.303], [8.698, 9.438, 6.101], [8.203, 12.223, 1.902], [11.955, 4.92, 1.638], [9.46, 13.55, 12.364], [5.03, 13.061, 11.855], [6.732, 0.569, 7.106], [12.642, 1.554, 13.045], [5.894, 11.892, 5.007], [7.39, 5.365, 3.735], [8.862, 1.936, 3.182], [11.388, 13.687, 9.4], [4.138, 8.231, 11.633], [6.335, 5.736, 0.231], [9.95, 13.451, 5.661], [4.728, 14.068, 1.528], [3.443, 0.478, 5.348], [6.89, 1.59, 14.072], [2.659, 4.084, 12.89], [13.704, 0.755, 6.523], [3.748, 12.151, 7.81], [7.796, 10.096, 12.739], [9.824, 2.418, 9.384], [0.548, 3.014, 4.359], [9.552, 8.264, 2.065], [7.837, 11.962, 8.836], [1.909, 0.665, 13.54], [0.062, 5.863, 7.384]]}}, "run_times": ["melt and quench on a learned NEP in LAMMPS, and an anneal on PET-MAD-S 1.6, 6 runs (100 atoms): 1,034 to 1,207 s each on 4 vCPUs (AMD EPYC).", "r²SCAN+rVV10 relaxation in VASP, 5 runs (100 atoms): 682 to 1,267 s each on 16 vCPUs (AMD EPYC).", "r²SCAN response to a field in VASP, 2 runs (100 atoms): 3,055 to 3,245 s each on 16 vCPUs (AMD EPYC).", "r²SCAN+rVV10 force constants in VASP, 2 runs (100 atoms): 406 to 682 s each on 16 vCPUs (AMD EPYC, Intel Xeon).", "r²SCAN+rVV10 elastic constants in VASP, 5 runs (100 atoms): 821 to 2,198 s each on 16 vCPUs (AMD EPYC, Intel Xeon).", "HSE06 levels in VASP, 3 runs (100 atoms): 226 to 304 s each on 16 vCPUs (AMD EPYC, Intel Xeon).", "r²SCAN optical spectrum in VASP, 3 runs (100 atoms): 476 to 642 s each on 16 vCPUs (AMD EPYC).", "r²SCAN response to a field in VASP, with no result: 3,735 s on 16 vCPUs (Intel Xeon)."]}